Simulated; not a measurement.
{"formula": "BaSrZnP2", "space_group": "Cmc2_1", "property": "piezoelectric response", "method": {"name": "r²SCAN+rVV10, from the Berry phases and stresses of strained cells, the Born charges and the vibrations at Γ, at 0 K, with the response to a field in r²SCAN", "program": "dft", "known_error": "In our tests of r²SCAN on three crystals like wurtzite, d₃₃ was 2 to 20% from the measured one, and a soft crystal's coefficients, or those whose electrons' and atoms' parts largely cancel, can be much further off."}, "notes": ["The coefficients are the independent ones of one domain, in Voigt's notation, with x along a and y in the plane of a and b. e is for a held strain, and d for a free crystal. Both change sign in the inverted crystal."], "caution": "The crystal's structure or ground state is in some doubt; see the notes after the results.", "structure": {"cell": {"a": 4.283, "b": 16.691, "c": 7.419}, "sites": [["Ba", "4a", 0, 0.2057, 0], ["Sr", "4a", 0, 0.0317, 0.3166], ["Zn", "4a", 0, 0.4109, 0.167], ["P", "4a", 0, 0.1582, 0.594], ["P", "4a", 0, 0.4436, 0.5218]], "relaxed_in": "r²SCAN+rVV10", "starting_structure": "a calculated one, made by putting other elements into a structure from the Materials Project or the Crystallography Open Database and relaxing it with the learned potential PET-OMat"}, "values": {"largest_longitudinal_e_C_per_m2": 1.37, "largest_longitudinal_d_pC_per_N": 45.9, "largest_shear_d_pC_per_N": 61.2, "size_of_hydrostatic_d_pC_per_N": 12.5, "largest_longitudinal_g_mV_m_per_N": 183, "largest_thickness_coupling_k2_percent": 16.5, "largest_shear_thickness_coupling_k2_percent": 27.0, "largest_clamped_film_e31f_C_per_m2": 1.74, "largest_harvesting_figure_GPa": 15.4, "e_C_per_m2": {"e15": 0.14, "e24": 0.47, "e31": 0.11, "e32": 0.81, "e33": -1.37}, "d_pC_per_N": {"d15": 3.7, "d24": 18.0, "d31": 4.7, "d32": 28.7, "d33": -45.9}, "elastic_constants_GPa": {"C11": 107, "C12": 34.3, "C13": 29.9, "C22": 85.0, "C23": 39.1, "C33": 57.2, "C44": 25.8, "C55": 38.8, "C66": 40.9}}, "ground_state": {"method": "r²SCAN+rVV10", "program": "dft", "energy_above_hull_meV_per_atom": 0, "magnetic_order": "none"}, "notes_on_the_results": {"notes": ["The longitudinal e is largest in size along c, at −1.37 C/m². Of that, −0.16 comes from the electrons with the atoms held, and −1.21 from the atoms' shifts.", "A plate's most nearly longitudinal thickness vibration has a coupling k² of up to 16.5%, with the plate's normal along c. Along it, the static permittivity with the cell held is 18.6, and the stiffness against stretching is 57 GPa. A shear thickness vibration's k² is up to 27.0%, with the normal along (x, y, z) = (0.00, 0.53, 0.85). Its motion is along (x, y, z) = (0.00, 0.76, −0.65), with an e of 0.99 C/m² in size and a stiffness at zero field of 16.1 GPa. The static permittivity along that normal is 18.5.", "In a film that its substrate holds in the plane, the transverse coefficient e₃₁,f, which is the charge on its faces for a stretch in the plane, is up to 1.74 C/m² in size, with the film's normal along c. With that normal, e₃₁,f is +1.74 C/m² for a stretch along (x, y, z) = (0.00, 1.00, 0.00), against +0.82 for one across that. Of the +1.74, +0.17 comes from the electrons with the atoms held, and +1.57 from the atoms' shifts, to which the vibration at 201 cm⁻¹ (77% P and 18% Sr, by kinetic energy) gives +0.84. The harvesting figure e₃₁,f²/ε is up to 15.4 GPa, with the normal along c, where the film's relative permittivity is 22.3.", "In size, the largest longitudinal d is 45.9 pC/N, along c. The largest voltage coefficient g of a plate with electrodes on its faces, which is d over the free crystal's permittivity, both along its normal, is 183 mV m/N, along c. The largest shear coefficient of any cut is 61.2 pC/N in size, with the field along (x, y, z) = (0.00, 0.55, 0.84), and the shear in a plane that contains the field. The hydrostatic coefficient, which is the polarisation that an equal pressure on all sides gives, is 12.5 pC/N in size. For a field along the polar axis, in whichever sense gives the larger result, the least of the three principal strain coefficients is −28.7 pC/N.", "The remaining notes are on the crystal's structure and ground state.", "At its size, the gap in r²SCAN+rVV10 is typically 20 to 40% too narrow, by our tests, and can be under half the real one."]}, "run_times": {"this_property": ["r²SCAN+rVV10 finite-difference Γ-point phonons with their ground state (10 atoms, 120 k-points): 4.1 min on 4 vCPUs (AMD EPYC 9R45).", "r²SCAN DFPT permittivity and Born charges with their ground state (10 atoms, 120 k-points, further k-points of its own for the field's response): 8.5 min on 4 vCPUs (AMD EPYC 7R13).", "r²SCAN+rVV10 single point with Berry-phase polarisation, 7 runs (10 atoms, 320 k-points): 14 to 23 s each on 16 vCPUs (AMD EPYC), summing to 2.2 min.", "Together these used 86 vCPU-minutes."]}}